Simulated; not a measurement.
{"formula": "WSe2", "space_group": "P6_3/mmc", "property": "relaxed structure and ground state", "method": {"name": "rVV10", "program": "VASP 6.6.1", "in_general": "The crystal is relaxed with density functional theory in VASP, a plane-wave PAW code, using rVV10, a nonlocal van der Waals functional, with spin. DFT starts from a learned potential's guess (PET-MAD or PET-OMat) where that lies near the starting structure, and from the starting structure too where the guess goes far. A few collinear magnetic orders are tried wherever a moment survives, and the relaxation keeps the starting symmetry unless such an order lowers it. All this is at 0 K, for perfectly ordered crystals, without zero-point energy, spin–orbit coupling or a Hubbard U. VASP gives the energies, forces and stresses, and our own optimiser moves the atoms and the cell, with the stress corrected for the finite cutoff."}, "values": {"volume_Å3_per_atom": 21.48, "density_g_per_cm3": 8.81, "formation_energy_eV_per_atom": -0.446, "band_gap_eV": 0.92, "least_direct_gap_eV": 1.4, "magnetic_order": "none"}, "structure": {"cell": {"a": 3.357, "c": 13.206}, "sites": [["W", "2c", "1/3", "2/3", 0.25], ["Se", "4f", "1/3", "2/3", 0.6213]], "relaxed_in": "rVV10", "starting_structure": "a measured one from the Crystallography Open Database", "before_relaxation": {"space_group": "P6_3/mmc", "cell": {"a": 3.282, "c": 12.96}, "sites": [["W", "2c", "1/3", "2/3", 0.25], ["Se", "4f", "1/3", "2/3", 0.6211]]}}, "measured": ["Measured at an unlisted temperature: a = 3.282 Å and c = 12.960 Å (Schutte et al., Journal of Solid State Chemistry, 1987; COD 9012193). The relaxed volume is 6.6% larger. In the measured cell, the relaxed fractional coordinates put every atom within 0.01 Å of its measured place."], "notes_on_the_results": {"notes": ["Relaxed WSe₂: space group P6_3/mmc, 6 atoms in the primitive cell, 21.48 Å³ per atom, 8.81 g/cm³", "Neighbours: W has 6 Se at 2.58 Å and 6 W at 3.36 Å [WSe₆ trigonal prism]. Se has 3 W at 2.58 Å.", "The strongest bonds, judged by their lengths, form layers, and the shortest contact between those is Se–Se at 3.74 Å.", "DFT ends in this structure both from the starting structure and from a learned potential's guess.", "Formation energy: −0.446 eV per atom, from bcc W (space group Im-3m) and trigonal Se (space group P3_121).", "Magnetism: no moments survive from a start with parallel spins.", "Band gap (rVV10): 0.92 eV, indirect, from Γ to a point near k = (0.18, 0.18, 0). The least direct gap is 1.40 eV, at K. Here k is in the reciprocal axes of the conventional cell."]}, "run_times": {"this_calculation": ["VASP, rVV10 single point, 3 runs (6 atoms): from 23 s (72 k-points, spin-polarised, light settings) to 56 s (400 k-points) on 16 vCPUs, summing to 1.9 min.", "The learned potential PET-OMat, finite-difference Hessian to precondition DFT's relaxation, 4 runs (6 atoms): 8 to 11 s each on 4 vCPUs (AMD EPYC), summing to 36 s.", "VASP, rVV10 relaxation, 4 runs (6 atoms): from 63 s (243 k-points, 3 steps) to 2.4 min (72 k-points, 6 steps) on 16 vCPUs (AMD EPYC), summing to 5.8 min.", "VASP, rVV10 single point with band energies (6 atoms, 98 k-points, bands at 72 k-points): 45 s on 16 vCPUs (AMD EPYC).", "Together these used 2.3 vCPU-hours."]}}